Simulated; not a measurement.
{"formula": "TaSbSe4", "space_group": "C2/m", "property": "Mössbauer parameters", "of": {"nucleus": "121Sb"}, "method": {"name": "r²SCAN+rVV10", "program": "dft", "known_error": "In our tests its isomer shifts missed 16 measured ones by 0.5 mm/s on average, and its quadrupole couplings missed 83 measured ones of various elements, three of them Sb's, by 10% in the median."}, "notes": ["The parameters are for atoms at rest. Velocities are for the γ ray of 37.13 keV. The coupling is eQVzz, for the ground level's tabulated quadrupole moment Q of −543 mb (Stone, IAEA, INDC(NDS)-0833, 2021).", "The isomer shift is against InSb, from the density at the nucleus by a straight line that is fitted to the measured shifts of 16 sites. In our tests that line put InSb itself at +0.47 mm/s, and not at zero. How well it ranks similar crystals hasn't been tested.", "Spin–orbit coupling is left out, which can move the gradients at and beside Ta and Sb. In our tests it moved some heavy elements' by next to nothing, and Bi's in Bi₂Se₃ by over half."], "structure": {"cell": {"a": 13.728, "b": 3.722, "c": 6.811, "beta": 118.04}, "sites": [["Ta", "2a", 0, 0, 0], ["Sb", "2d", 0, 0.5, 0.5], ["Se", "4i", 0.1277, 0, 0.8211], ["Se", "4i", 0.3758, 0, 0.7262]], "relaxed_in": "r²SCAN+rVV10", "starting_structure": "a calculated one from the Alexandria database"}, "values": {"sites": {"Sb": {"isomer_shift_mm_per_s": -5.76, "quadrupole_coupling_mm_per_s": -2.39, "Vzz_1e21_V_per_m2": 5.46, "asymmetry": 0.17, "Vzz_axis": "along c"}}}, "ground_state": {"method": "r²SCAN+rVV10", "program": "dft", "energy_above_hull_meV_per_atom": 21, "magnetic_order": "none"}, "notes_on_the_results": {"notes": ["By Löwdin's projections, Sb's valence shell holds 1.84 s and 2.44 p electrons, of which the p orbital along the axis of Vzz holds 0.79 electrons, and the two across it 0.83 each on average. These counts move charge from anions to cations, so they compare only between sites with like neighbours, and to about 0.03 electron. In our tests an imbalance of under 0.2 electron followed the gradient poorly. In a few test crystals an s electron was worth about −19 mm/s of shift, and a p electron +1."]}, "run_times": {"this_property": ["r²SCAN+rVV10 single point with electric field gradients, 2 runs (6 atoms): 17 s (1,296 k-points) and 33 s (2,916 k-points) on 16 vCPUs (AMD EPYC).", "r²SCAN+rVV10 single point (6 atoms, 648 k-points): 14 s on 16 vCPUs (AMD EPYC).", "Together these used 17 vCPU-minutes."]}}